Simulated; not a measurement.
{"formula": "CuZn2GaTe4", "space_group": "I-42m", "property": "surface energy and band edges", "of": {"face": "(1 0 1)", "termination": "half a plane of Cu, with Te at 0.66 Å beneath it as cut"}, "method": {"name": "r²SCAN+rVV10 on a slab, with HSE06 for the band edges that are marked so", "program": "dft", "known_error": "In our tests on ten faces, ionisation energies were on average 0.4 eV off in HSE06 and 0.8 in r²SCAN, and up to 1.1 and 1.7 too low (MgO), and seven faces' affinities 0.3 and 0.4 eV off on average, and up to 0.9 and 1.2; the surface energy is untested."}, "notes": ["The cut leaves half of one plane on each side, and a face that ends in a whole plane can have very different values.", "The cut breaks 4.9 Cu–Te (2.56 Å) and 4.9 Zn–Te (2.63 Å) bonds per nm², for the two new faces together.", "The slab is bare and stoichiometric. A learned potential (PET-OMat) chose its cut and starting positions, from which r²SCAN+rVV10 relaxed it, with its middle held. A reconstruction may have been missed.", "The remaining notes are on the crystal's structure and ground state.", "r²SCAN+rVV10 puts Cu's and Ag's filled d levels too high, so such a compound's gap is typically 0.6 to 1.1 eV too narrow, and can close.", "With spin–orbit coupling a gap in r²SCAN+rVV10 is usually too narrow, so it needn't be nearer the real one than the gap without."], "caution": "Some of these results are doubtful; see the notes after them.", "structure": {"cell": {"a": 6.041, "c": 12.051}, "sites": [["Cu", "2a", 0, 0, 0], ["Zn", "4d", 0, 0.5, 0.25], ["Ga", "2b", 0, 0, 0.5], ["Te", "8i", 0.245, 0.245, 0.1228]], "relaxed_in": "r²SCAN+rVV10", "starting_structure": "a calculated one from the Materials Project", "slab": {"atoms": 64, "thickness_A": 21.6, "surface_cell": {"a": 6.04, "b": 13.48, "gamma": 90.0}}}, "values": {"surface_energy_J_per_m2": 0.58, "ionisation_energy_eV": 4.97, "electron_affinity_eV": 3.78, "ionisation_energy_hse06_eV": 5.29, "electron_affinity_hse06_eV": 3.53, "gap_at_face_eV": 1.18, "tensile_surface_stress_averaged_over_directions_N_per_m": 0.0, "outer_atoms_move_out_from_slab_middle_A": {"Cu": -0.97}}, "ground_state": {"method": "r²SCAN+rVV10", "program": "dft", "energy_above_hull_meV_per_atom": 5, "magnetic_order": "none"}, "notes_on_the_results": {"notes": ["Relaxing moves Cu atoms by up to 1.1 Å, so the values are of a face that has rearranged, and may no longer end as it was cut.", "The values leave out spin–orbit coupling, which takes the crystal's gap from 1.18 to 0.98 eV, and can move both band edges."]}, "run_times": {"this_property": ["The learned potential PET-OMat, first guess at the structure, which DFT may not use (8 atoms): 7 s on 4 vCPUs (AMD EPYC).", "The learned potential PET-OMat, screening and relaxations of candidate slabs, 3 runs (at most 128 atoms): from 61 s (1 face) to 4.5 min (13 faces) on 16 vCPUs (AMD EPYC), summing to 6.7 min.", "r²SCAN+rVV10 single point, 11 runs: from 7 s (8 atoms, 54 k-points) to 2.5 min (40 atoms, 9 k-points, cell with vacuum) on 4 vCPUs, summing to 10 min.", "r²SCAN+rVV10 single point, 2 runs (cell with vacuum): 25 s (32 atoms, 16 k-points) and 2.0 min (64 atoms, 8 k-points) on 16 vCPUs (AMD EPYC).", "r²SCAN+rVV10 relaxation in a fixed cell (24 atoms, 9 k-points, cell with vacuum, 4 steps): 4 s on one H100 GPU.", "r²SCAN+rVV10 relaxation in a fixed cell, 5 runs (cell with vacuum): from 11 s (24 atoms, 9 k-points, 5 steps) to 1.7 min (48 atoms, 6 k-points, 4 steps) on 16 vCPUs, summing to 4.3 min.", "r²SCAN+rVV10 single point with band energies, 3 runs (cell with vacuum): from 29 s (32 atoms, 16 k-points, bands at 16 k-points) to 3.6 min (64 atoms, 8 k-points, bands at 14 k-points) on 16 vCPUs (AMD EPYC), summing to 4.8 min.", "r²SCAN+rVV10 single point with band energies, 2 runs (8 atoms, bands at 1 k-point): 13 s (32 k-points) and 15 s (75 k-points) on 4 vCPUs (Intel Xeon).", "HSE06 single point with band energies (8 atoms, 75 k-points, bands at 3 k-points): 1.8 min on 16 vCPUs (Intel Xeon).", "HSE06 single point, 2 runs (24 atoms, 4 k-points, cell with vacuum): 2.6 to 7.6 min each on 16 vCPUs.", "HSE06 single point (48 atoms, 2 k-points, cell with vacuum): 17 min on 32 vCPUs (AMD EPYC).", "Together these used 18 vCPU-hours and 4 s of an H100.", "These runs were for 3 cuts of its faces together."]}}